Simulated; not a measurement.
{"formula": "NH4RbSO4", "space_group": "Pnma", "property": "spin–orbit splittings at the band edges", "method": {"name": "r²SCAN with spin–orbit coupling", "program": "dft", "known_error": "In our tests on 11 semiconductors with no atom heavier than tellurium, r²SCAN's split-off energies were typically 5% under the measured ones (in Carrier and Wei, arXiv:cond-mat/0403409), while its gaps are usually too narrow, and its spin splittings have had only one test against measurement (Sakano et al., arXiv:1205.3005)."}, "notes": ["The bands, and so the gap, were made self-consistent with spin–orbit coupling, with no atom moved.", "The crystal has an inversion, which with time reversal keeps every level twofold, so no band's spins are split.", "The remaining notes are on the crystal's structure and ground state.", "The gap in r²SCAN is typically 20 to 30% too narrow, by our tests."], "caution": "The crystal's structure or ground state is in some doubt; see the notes after the results.", "structure": {"cell": {"a": 7.637, "b": 6.092, "c": 10.605}, "sites": [["Rb", "4c", 0.1777, 0.25, 0.104], ["N", "4c", 0.4608, 0.25, 0.8009], ["H", "4c", 0.0801, 0.25, 0.6526], ["H", "4c", 0.4773, 0.25, 0.7056], ["H", "8d", 0.1122, 0.6149, 0.3266], ["S", "4c", 0.2336, 0.25, 0.4293], ["O", "4c", 0.0424, 0.25, 0.4117], ["O", "4c", 0.2783, 0.25, 0.5665], ["O", "8d", 0.1895, 0.5507, 0.8699]], "relaxed_in": "r²SCAN", "starting_structure": "a calculated one from the Alexandria database"}, "values": {"r²SCAN_gap_without_the_coupling_eV": 5.91, "r²SCAN_gap_with_the_coupling_eV": 5.91, "valence_top_at": "Γ", "conduction_bottom_at": "Γ", "valence_spin_splitting_meV": 0, "valence_spin_splitting_coefficient_α_eV_Å": 0, "conduction_spin_splitting_meV": 0, "conduction_spin_splitting_coefficient_α_eV_Å": 0}, "ground_state": {"method": "r²SCAN", "program": "dft", "energy_above_hull_meV_per_atom": 4, "magnetic_order": "none"}, "notes_on_the_results": {"notes": ["Without the coupling, neither edge is a threefold level that lies clear of the other bands, so no split-off energy is given.", "The remaining notes are on the crystal's structure and ground state.", "The crystal's relaxation moved far from the starting structure."]}, "run_times": {"this_property": ["r²SCAN+SOC single point with band energies (44 atoms, 24 k-points, with a search for the band edges over many further k-points): 38 s on 16 vCPUs (Intel Xeon)."]}}